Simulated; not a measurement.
{"formula": "Ca3PbCl8", "space_group": "R-3m", "property": "effective masses", "method": {"name": "r²SCAN+rVV10 without spin–orbit coupling or phonons, as the bare bands' conductivity masses, averaged over each edge's carriers at 300 K", "program": "The DFT code and BoltzTraP2 26.3.1", "known_error": "Without spin–orbit coupling, masses in compounds of Tl, Pb, Bi, Po or At can be far off, and in our tests on two lead chalcogenides were about four times the measured ones or more."}, "notes": ["A carrier's mass is the harmonic mean over directions.", "The distance to the next band is the least at one k-point, among the states within 0.1 eV of the edge.", "Spin–orbit coupling on its heavy atoms can change the masses markedly.", "Coordinates of k are in the reciprocal axes of the conventional cell.", "The remaining notes are on the crystal's structure and ground state.", "Without spin–orbit coupling, the gap in r²SCAN+rVV10 of a halide of Tl or Pb is typically about 10% too narrow.", "With spin–orbit coupling a gap in r²SCAN+rVV10 is usually too narrow, so it needn't be nearer the real one than the gap without."], "caution": "Some of these results are doubtful; see the notes after them.", "values": {"electron_mass_mₑ": 1.6, "electron_masses_by_direction_mₑ": {"in the ab plane": 1.1, "along c": 12}, "electron_density_of_states_mass_mₑ": 2.8, "effective_density_of_conduction_states_at_300_K_per_cm3": 1.2e+20, "conduction_bottom_at": "near k = (0, 0, 0.33)", "distance_to_the_next_conduction_band_eV": 0.56, "hole_mass_mₑ": 2.2, "hole_masses_by_direction_mₑ": {"in the ab plane": 1.8, "along c": 4.0}, "hole_density_of_states_mass_mₑ": 7.0, "effective_density_of_valence_states_at_300_K_per_cm3": 4.7e+20, "valence_top_at": "zone-boundary point k = (0, 0.5, 1)", "distance_to_the_next_valence_band_eV": 0.68}, "structure": {"cell": {"a": 8.379, "c": 16.567}, "sites": [["Ca", "9d", 0.5, 0, 0.5], ["Pb", "3b", 0, 0, 0.5], ["Cl", "6c", 0, 0, 0.2498], ["Cl", "18h", 0.1592, 0.8408, 0.0831]], "relaxed_in": "r²SCAN+rVV10", "starting_structure": "a calculated one from the Alexandria database"}, "ground_state": {"method": "r²SCAN+rVV10", "program": "dft", "energy_above_hull_meV_per_atom": 44, "magnetic_order": "none"}, "notes_on_the_results": {"notes": ["HSE06 puts the conduction bottom at Γ, so the electrons' masses may differ from these.", "With spin–orbit coupling the conduction bottom is at Γ, so the electrons' masses may differ from these."]}, "run_times": {"this_property": ["r²SCAN+rVV10 single point with band energies, 2 runs (12 atoms, 3×3×3 k-mesh): 10 s (bands at 1 k-point) and 13 s (bands at 26 k-points) on 4 vCPUs (Intel Xeon).", "r²SCAN+rVV10 single point with band energies, 4 runs (12 atoms, 3×3×3 k-mesh): from 6 s (bands at 174 k-points) to 12 s (bands at 320 k-points) on 16 vCPUs (AMD EPYC), summing to 39 s.", "BoltzTraP2, band interpolation and Boltzmann transport (12 atoms, 2 bands, 419 irreducible k-points): 4 s on 4 vCPUs (AMD EPYC).", "Together these used 12 vCPU-minutes."]}}